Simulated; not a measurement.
{"formula": "BaMgPtZn2", "space_group": "Imm2", "property": "optical response and colour of a metal", "method": {"name": "r²SCAN", "program": "dft", "known_error": "In our tests on 21 metals, its reflectance near 633 nm missed the measured one by 4 percentage points in the median, but by 19 to 28 in copper, TiN and AuAl₂, and in an earlier test by 38 in VN."}, "notes": ["The spectrum is that of independent particles, without local fields or spin–orbit coupling. The free electrons' damping isn't calculated, but taken as 0.1 eV. The transitions between bands are smeared by 0.1 eV, and their lifetimes, which would smooth peaks and dips, are left out.", "A reflectance is a flat surface's at normal incidence, and the colour is that of its mirror reflection in daylight. They and ε are means over polarisations. The film is free-standing and has that mean ε, and the sunlight is AM1.5G. The sphere is far smaller than the wavelength, and a value for a range is a mean over photon energy. The dip is the lowest clear local minimum from 390 to 750 nm, and its place is only rough.", "The lowest plasmon is taken as the first energy at which ε₁ rises through zero with an ε₂ under 2, or under 5 if that zero is sharp. The strongest peak of energy loss can lie far higher. Over 8 eV ε₁ often grazes zero, so the plasmon can be many eV wide, and another zero could have counted. Its energy hasn't been tested against measurement."], "structure": {"cell": {"a": 4.371, "b": 4.393, "c": 11.732}, "sites": [["Ba", "2a", 0, 0, 0], ["Mg", "2b", 0, 0.5, 0.2401], ["Pt", "2a", 0, 0, 0.6101], ["Zn", "2a", 0, 0, 0.3859], ["Zn", "2b", 0, 0.5, 0.7404]], "relaxed_in": "r²SCAN", "starting_structure": "a calculated one from the Alexandria database"}, "values": {"unscreened_plasma_energy_of_free_electrons_eV": 4.64, "least_unscreened_plasma_energy_over_polarisations_eV": 4.11, "polarisation_of_plasmon_and_onset": "along b", "lowest_plasmon_eV": 10.59, "interband_onset_eV": null, "reflectance_percent": {"450 nm": 51, "550 nm": 62, "633 nm": 70, "650 nm": 71}, "permittivity_at_633_nm": {"ε1": -12, "ε2": 11}, "dip_in_reflectance": {"wavelength_nm": 430, "reflectance_percent": 45}, "interband_ε2": {"0.5 eV": 82, "0.75 eV": 71, "1 eV": 49, "1.25 eV": 29, "1.5 eV": 20, "2 eV": 10, "3 eV": 9.0, "5 eV": 3.3}, "plasmonic_quality_−ε1/ε2_at_633_nm": 1.1, "colour_CIELAB": {"L*": 83, "a*": 0, "b*": 11, "C*": 11}, "sunlight_absorbed_by_an_opaque_piece_percent": 31, "daylight_through_a_10_nm_film_percent": 38, "width_of_hyperbolic_range_eV": 0.0, "absorption_of_a_small_sphere_in_water_um2_per_um3": {"400 to 700 nm": 26, "700 to 1350 nm": 3.9}, "mean_interband_ε2_from_800_to_2500_nm": 48}, "ground_state": {"method": "r²SCAN", "program": "dft", "energy_above_hull_meV_per_atom": 75, "magnetic_order": "none"}, "notes_on_the_results": {"notes": ["The free electrons' plasma energy is 4.64 eV (4.7 along a, 5.0 along b and 4.1 along c). The plasmon is given for light polarised along b, where the crystal conducts best. With the transitions between bands, the lowest plasmon lies at 10.59 eV, where that polarisation's ε₁ rises through zero and ε₂, with the free electrons' part, is 1.3.", "Up to 8 eV, the mean ε₂ of the transitions between bands has a local peak of 83 at 0.5 eV. For light polarised along b, the ε₂ of the transitions between bands is already over 1 at 0.3 eV, the lowest energy that is looked at, so no onset is given. A clear window, in which it stays under 1 just above the plasmon, is looked for only where the plasmon lies under 5 eV.", "At 633 nm, by axis, ε is −8.8 + 8.9i along a, −9.1 + 11i along b and −17 + 12i along c. Depending on the polarisation, it reflects 67% along a, 65% along b and 78% along c, a contrast of 13 points.", "Between 0.5 and 5 eV, a small sphere of it in water absorbs with its most prominent peak at 2.80 eV, where its cross-section for each volume is 42 μm² per μm³ and ε is −3.3 + 5.5i for the polarisation that absorbs most. By 5 eV that cross-section has risen further, to 140. The sphere's plasmon needs ε₁ near −3.5 and a small ε₂.", "From 7.03 eV to 7.41 eV, ε₁ is negative for one polarisation and positive for another. But to count as hyperbolic it has to be larger in size than ε₂ in both, and no such range is 0.05 eV wide. Within that stretch it comes nearest at 7.29 eV, where ε is 0.16 + 2.7i along a, −0.15 + 2.7i along b and −0.04 + 2.1i along c."]}, "run_times": {"this_property": ["r²SCAN single point with independent-particle optics (5 atoms, 512 k-points, 76 bands, k·p interpolation between the k-points): 84 s on 4 vCPUs (AMD EPYC)."]}}